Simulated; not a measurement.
{"formula": "KBePO4", "space_group": "Pna2_1", "property": "Bader charges", "method": {"name": "r²SCAN, with Bader's analysis of the density", "program": "our DFT code", "known_error": "In our tests on over 100 crystals, our DFT code's and VASP's mean charges of an element differed by 0.01 e in the median, and by about 0.3 e at most, in perchlorates, where our DFT code's match a calculation with all the electrons."}, "notes": ["A Bader charge is not an oxidation state: in a salt it's usually smaller, and in an alloy it also counts how the atoms share the space.", "Our own script averages the atoms' charges, and gives any maximum of the density on a bond between two like atoms of a non-metal or metalloid to those atoms.", "The remaining notes are on the crystal's structure and ground state.", "The gap in r²SCAN is typically 20 to 30% too narrow, by our tests."], "structure": {"cell": {"a": 8.342, "b": 8.503, "c": 4.93}, "sites": [["K", "4a", 0.0019, 0.2133, 0], ["Be", "4a", 0.1836, 0.4113, 0.5112], ["P", "4a", 0.191, 0.5813, 0.0126], ["O", "4a", 0.009, 0.5914, 0.0126], ["O", "4a", 0.241, 0.2388, 0.6096], ["O", "4a", 0.2474, 0.043, 0.2255], ["O", "4a", 0.2486, 0.4513, 0.2085]], "relaxed_in": "r²SCAN", "starting_structure": "a measured one from the Crystallography Open Database"}, "values": {"mean_charges_e": {"K": 0.89, "Be": 1.77, "P": 3.9, "O": -1.64}, "mean_basin_volumes_Å3": {"K": 19.4, "Be": 1.4, "P": 2.7, "O": 15.7}}, "ground_state": {"method": "r²SCAN", "program": "our DFT code", "energy_above_hull_meV_per_atom": 0, "magnetic_order": "none"}, "run_times": {"this_property": ["Our DFT code, r²SCAN single point with Bader charges (28 atoms, 128 k-points): 21 s on 16 vCPUs (AMD EPYC)."]}}